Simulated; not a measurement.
{"formula": "Pd3S", "space_group": "I-4", "property": "plasma frequency and Fermi velocity", "method": {"name": "r²SCAN", "program": "The DFT code and BoltzTraP2 26.3.1", "known_error": "In our tests on 28 metals, its plasma frequencies missed the measured ones by 13% in the median and were mostly too high, most of all in the magnets Fe and FeSn, at 1.7 and 2.6 times the measured."}, "notes": ["BoltzTraP2 interpolated the bands from 294 irreducible k-points. The sums over the Fermi surface are at 300 K, without spin–orbit coupling. The plasma frequency is Drude's, unscreened. All electrons are taken to have one mean free path λ, which isn't calculated. Correlations that make electrons heavier are left out."], "structure": {"cell": {"a": 10.05, "c": 4.742}, "sites": [["Pd", "8g", 0.0219, 0.1434, 0.2442], ["Pd", "8g", 0.0924, 0.6009, 0.4759], ["Pd", "8g", 0.185, 0.7042, 0.9742], ["S", "8g", 0.0095, 0.2258, 0.7396]], "relaxed_in": "r²SCAN", "starting_structure": "a calculated one from the Alexandria database"}, "values": {"plasma_frequency_eV": 1.65, "rms_fermi_velocity_1e5_m_per_s": 2.37, "resistivity_times_mean_free_path_1e-16_ohm_m2": 45.6, "lowest_plasma_frequency_eV": 1.58, "highest_plasma_frequency_eV": 1.79, "resistivity_times_mean_free_path_along_best_axis_1e-16_ohm_m2": 38.3, "resistivity_times_mean_free_path_along_worst_axis_1e-16_ohm_m2": 50.4}, "ground_state": {"method": "r²SCAN", "program": "dft", "energy_above_hull_meV_per_atom": 103, "magnetic_order": "none"}, "notes_on_the_results": {"notes": ["The plasma frequency is 1.58 eV in the ab plane and 1.79 along c, with a root mean square of 1.65. On their own k-mesh, these sums have 0.28 states per eV and atom at the Fermi level.", "The resistivity times λ is 50.4 × 10⁻¹⁶ Ω m² in the ab plane and 38.3 along c, with a harmonic mean of 45.6.", "The remaining notes are on the crystal's structure and ground state.", "The crystal lies 103 meV per atom above another structure of this formula, one from the Materials Project in space group Cmcm."]}, "run_times": {"this_property": ["r²SCAN single point with band energies, 5 runs (16 atoms, 180 k-points): from 20 s (bands at 50 k-points) to 1.8 min (bands at 320 k-points) on 16 vCPUs, summing to 4.8 min.", "BoltzTraP2, band interpolation and Boltzmann transport, 3 runs (16 atoms): from 4 s (10 bands, 143 irreducible k-points) to 5 s (10 bands, 294 irreducible k-points) on 4 vCPUs (AMD EPYC), summing to 14 s.", "Together these used 77 vCPU-minutes."]}}